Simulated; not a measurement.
{"formula": "Ca6Pd5Ag", "space_group": "Cmmm", "property": "plasma frequency and Fermi velocity", "method": {"name": "r²SCAN", "program": "The DFT code and BoltzTraP2 26.3.1", "known_error": "In our tests on 28 metals, its plasma frequencies missed the measured ones by 13% in the median and were mostly too high, most of all in the magnets Fe and FeSn, at 1.7 and 2.6 times the measured."}, "notes": ["BoltzTraP2 interpolated the bands from 6688 irreducible k-points. The sums over the Fermi surface are at 300 K, without spin–orbit coupling. The plasma frequency is Drude's, unscreened. All electrons are taken to have one mean free path λ, which isn't calculated. Correlations that make electrons heavier are left out."], "values": {"plasma_frequency_eV": 4.39, "rms_fermi_velocity_1e5_m_per_s": 7.61, "resistivity_times_mean_free_path_1e-16_ohm_m2": 21.0, "lowest_plasma_frequency_eV": 4.32, "highest_plasma_frequency_eV": 4.48, "resistivity_times_mean_free_path_along_best_axis_1e-16_ohm_m2": 20.3, "resistivity_times_mean_free_path_along_worst_axis_1e-16_ohm_m2": 21.6}, "structure": {"cell": {"a": 4.987, "b": 14.961, "c": 7.088}, "sites": [["Ca", "4k", 0, 0, 0.2412], ["Ca", "8n", 0, 0.3296, 0.2461], ["Pd", "2b", 0.5, 0, 0], ["Pd", "4i", 0, 0.1655, 0], ["Pd", "4j", 0, 0.1629, 0.5], ["Ag", "2c", 0.5, 0, 0.5]], "relaxed_in": "r²SCAN", "starting_structure": "a calculated one from the Alexandria database"}, "ground_state": {"method": "r²SCAN", "program": "dft", "energy_above_hull_meV_per_atom": 20, "magnetic_order": "none"}, "notes_on_the_results": {"notes": ["The plasma frequency is 4.48 eV along a, 4.37 along b and 4.32 along c, with a root mean square of 4.39. On their own k-mesh, these sums have 0.28 states per eV and atom at the Fermi level.", "The resistivity times λ is 20.3 × 10⁻¹⁶ Ω m² along a, 21.2 along b and 21.6 along c, with a harmonic mean of 21.0."]}, "run_times": {"this_property": ["r²SCAN single point with band energies, 19 runs (12 atoms, 162 k-points): from 12 s (bands at 70 k-points) to 41 s (bands at 956 k-points) on 16 vCPUs (AMD EPYC), summing to 9.9 min.", "BoltzTraP2, band interpolation and Boltzmann transport, 5 runs (12 atoms, 6 bands): from 8 s (70 irreducible k-points) to 39 s (2,358 irreducible k-points) on 4 vCPUs (AMD EPYC), summing to 72 s.", "BoltzTraP2, band interpolation and Boltzmann transport (12 atoms, 6 bands, 6,688 irreducible k-points): 2.2 min on 32 vCPUs (Intel Xeon).", "Together these used 3.9 vCPU-hours."]}}